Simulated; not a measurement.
{"formula": "C16H8In2O10", "space_group": "I4_122", "property": "relaxed structure and formation energy", "method": {"name": "r²SCAN+rVV10", "program": "dft", "known_error": "On molecular and organic crystals with hydrogen in our tests, none with a Hubbard U, it put 14 formation energies 0.1 eV per atom below their measured enthalpies, and made volumes 5% too small, on average. Its competing phases and elements may have used any of our builds. Put on one zero, their energies agreed within 0.13 meV per atom in nine of ten, but about one magnetic run in fifty ended in another state."}, "notes": ["A learned potential took the relaxation's first steps, and DFT finished it. No distortion of lower symmetry was looked for, except any that an order of spins or orbitals brings, so the crystal may be unstable against one.", "The hull is built from a list of measured and predicted phases of these elements, in the same method. Most of those were relaxed by a learned potential and then loosely by DFT, which in a few left the potential's cell as it was.", "The formation energy leaves out zero-point energy, which matters with so much hydrogen.", "An organic compound can lie far above the hull and still keep, since its bonds change only over high barriers.", "The groups are judged by their atoms' distances, and leave out bonds to metals.", "A label such as H1 counts that element's sites, in the structure's order.", "The formation energy is relative to fcc In, H₂ molecules, graphite and O₂ molecules.", "Our list of phases has no other structure of this formula, so none was compared.", "The gap in r²SCAN+rVV10 is typically 20 to 30% too narrow, by our tests."], "values": {"formation_energy_eV_per_atom": -0.631, "energy_above_hull_meV_per_atom": 179, "cohesive_energy_eV_per_atom": 5.51, "band_gap_eV": 3.68, "gap_is_direct": true, "least_direct_gap_eV": 3.68, "density_g_per_cm3": 1.31, "volume_Å3_per_atom": 20.73, "magnetic_order": "none", "covalent_groups_of_non_metals_per_formula_unit": {"C16H6O8": 1, "OH": 2}, "dimensions_of_bonding": 3, "is_polar": false, "nearest_neighbours_Å": {"H–O": 0.96, "H–C": 1.08, "C–O": 1.26, "C–C": 1.39, "In–O": 2.11}, "neighbours": {"In": "6 O (2 at 2.11, 2 at 2.13 and 2 at 2.18 Å) [InO₆ octahedron, angles 84 to 94°]", "H1 and H3": "1 C at 1.08 Å", "H2": "1 O at 0.96 Å", "C1 and C3": "1 H at 1.08 Å and 2 C at 1.39 to 1.40 Å (C–C–C 119 to 121°)", "C2 and C4": "3 C at 1.39 to 1.49 Å", "C5": "2 O at 1.26 Å (127° apart) and 1 C at 1.49 Å", "O1": "1 H at 0.96 Å and 2 In at 2.11 Å (In–O–In 122°)", "O2 and O3": "1 C at 1.26 Å and 1 In at 2.13 to 2.18 Å (C–O–In 132 to 137°)"}, "shortest_distances_of_other_pairs_Å": {"In–In": 3.68}, "lowest_mixture_of_other_formulas": [{"formula": "C", "share_of_atoms": 0.403}, {"formula": "In(OH)3", "space_group": "R-3", "share_of_atoms": 0.389, "formation_energy_eV_per_atom": -1.411, "structure_is_from": "the Materials Project"}, {"formula": "CO2", "space_group": "Pa-3", "share_of_atoms": 0.125, "formation_energy_eV_per_atom": -1.384, "structure_is_from": "the Materials Project"}, {"formula": "H2O", "space_group": "R-3", "share_of_atoms": 0.083, "formation_energy_eV_per_atom": -1.067, "structure_is_from": "the Materials Project"}], "energy_above_that_mixture_meV_per_atom": 179}, "structure": {"cell": {"a": 15.53, "c": 12.377}, "sites": [["In", "8e", 0.1857, 0.8143, 0], ["H", "8c", 0, 0, 0.1257], ["H", "8f", 0.6864, 0.25, 0.125], ["H", "16g", 0.0641, 0.6228, 0.8261], ["C", "8c", 0, 0, 0.213], ["C", "8c", 0, 0, 0.4403], ["C", "16g", 0.0368, 0.5678, 0.8678], ["C", "16g", 0.0388, 0.5668, 0.9803], ["C", "16g", 0.0842, 0.6368, 0.0403], ["O", "8f", 0.7482, 0.25, 0.125], ["O", "16g", 0.095, 0.7074, 0.992], ["O", "16g", 0.1091, 0.6181, 0.1347]], "relaxed_in": "r²SCAN+rVV10", "before_relaxation": {"source": "a measured one from the Crystallography Open Database", "space_group": "I4_122", "cell": {"a": 15.464, "c": 12.29}, "sites": [["In", "8e", 0.1859, 0.8141, 0], ["H", "8c", 0, 0, 0.1252], ["H", "8f", 0.6846, 0.25, 0.125], ["H", "16g", 0.0661, 0.6203, 0.8258], ["C", "8c", 0, 0, 0.2105], ["C", "8c", 0, 0, 0.4386], ["C", "16g", 0.0378, 0.5688, 0.8684], ["C", "16g", 0.0378, 0.5688, 0.9825], ["C", "16g", 0.0849, 0.6358, 0.0416], ["O", "8f", 0.7427, 0.25, 0.125], ["O", "16g", 0.0939, 0.7069, 0.996], ["O", "16g", 0.1126, 0.6172, 0.1334]]}}, "measured": ["Measured at 7 K: a = 15.464 Å and c = 12.290 Å (Savage et al., Journal of the American Chemical Society, 2016; COD 4130222). The relaxed volume is 1.6% larger. In the measured cell, the relaxed fractional coordinates put every atom within 0.09 Å of its measured place."], "notes_on_the_results": {"notes": ["Through its 6 O, In shares corners with 2 In (In–O–In 122°). That count leaves out C.", "No moments survive from a start with parallel spins.", "The band gap is direct, at a point near k = (0, 0, 0.67). The valence bands are as high at a point near k = (0, 0, 0.46), to within 0.01 eV. Here k is in the reciprocal axes of the conventional cell."]}, "run_times": {"relaxation_and_ground_state": ["The learned potential PET-MAD, first guess at the structure, which DFT may not use (72 atoms): 22 s on 4 vCPUs (AMD EPYC).", "r²SCAN+rVV10 single point, 2 runs (72 atoms): 21 s (2×2×2 k-mesh, spin-polarised) and 26 s (3×3×3 k-mesh) on 16 vCPUs (AMD EPYC).", "r²SCAN+rVV10 relaxation (72 atoms, 2×2×2 k-mesh, 7 steps): 25 s on 16 vCPUs (AMD EPYC).", "r²SCAN+rVV10 single point with band energies, 3 runs (72 atoms, 2×2×2 k-mesh): from 34 s (bands at 15 k-points) to 46 s (bands at 30 k-points) on 16 vCPUs (AMD EPYC), summing to 1.9 min.", "Together these used 51 vCPU-minutes."]}}